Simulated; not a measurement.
{"formula": "MnCuSb2", "space_group": "P-3m1", "property": "optical response and colour of a metal", "method": {"name": "r²SCAN", "program": "dft", "known_error": "In our tests on 21 metals, its reflectance near 633 nm missed the measured one by 4 percentage points in the median, but by 19 to 28 in copper, TiN and AuAl₂, and in an earlier test by 38 in VN."}, "notes": ["The spectrum is that of independent particles, without local fields or spin–orbit coupling. The free electrons' damping isn't calculated, but taken as 0.1 eV. The transitions between bands are smeared by 0.1 eV, and their lifetimes, which would smooth peaks and dips, are left out.", "A reflectance is a flat surface's at normal incidence, and the colour is that of its mirror reflection in daylight. They and ε are means over polarisations. The film is free-standing and has that mean ε, and the sunlight is AM1.5G. The sphere is far smaller than the wavelength, and a value for a range is a mean over photon energy.", "r²SCAN puts the filled d bands of Cu too high, so any transitions from them begin too low, in a true metal by some tenths of an eV. These are the figures of the magnetic order that is given, and can change much with that order. The plasma energy and colour can be far off if the moments are false.", "The lowest plasmon is taken as the first energy at which ε₁ rises through zero with an ε₂ under 2, or under 5 if that zero is sharp. The strongest peak of energy loss can lie far higher. Over 8 eV ε₁ often grazes zero, so the plasmon can be many eV wide, and another zero could have counted. Its energy hasn't been tested against measurement.", "The remaining notes are on the crystal's structure and ground state.", "r²SCAN can give a metal moments that are too large, or that the real one lacks, and can choose the wrong order."], "structure": {"cell": {"a": 4.136, "c": 5.46}, "sites": [["Mn", "1a", 0, 0, 0], ["Cu", "1b", 0, 0, 0.5], ["Sb", "2d", "1/3", "2/3", 0.248]], "relaxed_in": "r²SCAN", "starting_structure": "a calculated one, made by putting other elements into a structure from the Materials Project or the Crystallography Open Database and relaxing it with the learned potential PET-OMat"}, "values": {"unscreened_plasma_energy_of_free_electrons_eV": 4.75, "least_unscreened_plasma_energy_over_polarisations_eV": 4.22, "polarisation_of_plasmon_and_onset": "across c", "lowest_plasmon_eV": 15.77, "interband_onset_eV": null, "reflectance_percent": {"450 nm": 59, "550 nm": 68, "633 nm": 69, "650 nm": 69}, "permittivity_at_633_nm": {"ε1": -14, "ε2": 27}, "interband_ε2": {"0.5 eV": 57, "0.75 eV": 60, "1 eV": 44, "1.25 eV": 35, "1.5 eV": 33, "2 eV": 25, "3 eV": 10, "5 eV": 7.3}, "plasmonic_quality_−ε1/ε2_at_633_nm": 0.51, "colour_CIELAB": {"L*": 86, "a*": -3, "b*": 6, "C*": 7}, "sunlight_absorbed_by_an_opaque_piece_percent": 33, "daylight_through_a_10_nm_film_percent": 19, "width_of_hyperbolic_range_eV": 0.0, "absorption_of_a_small_sphere_in_water_um2_per_um3": {"400 to 700 nm": 16, "700 to 1350 nm": 3.8}, "mean_interband_ε2_from_800_to_2500_nm": 45}, "ground_state": {"method": "r²SCAN", "program": "dft", "energy_above_hull_meV_per_atom": 45, "magnetic_order": "antiferromagnetic"}, "notes_on_the_results": {"notes": ["The free electrons' plasma energy is 4.75 eV (5.0 across c and 4.2 along c). The plasmon is given for light polarised across c, where the crystal conducts best. With the transitions between bands, the lowest plasmon lies at 15.77 eV, where that polarisation's ε₁ rises through zero and ε₂, with the free electrons' part, is 0.49.", "For light polarised across c, the ε₂ of the transitions between bands is already over 1 at 0.3 eV, the lowest energy that is looked at, so no onset is given. A clear window, in which it stays under 1 just above the plasmon, is looked for only where the plasmon lies under 5 eV.", "At 633 nm, depending on the polarisation, it reflects 67% across c and 72% along c, a contrast of 6 points by the unrounded values.", "The absorption of a small sphere of it in water has no strong, clear peak between 0.5 and 5 eV, but rises to 73 μm² per μm³ by 5 eV. The sphere's plasmon needs ε₁ near −3.5 and a small ε₂.", "From 1.16 eV to 1.60 eV, ε₁ is negative for one polarisation and positive for another. But to count as hyperbolic it has to be larger in size than ε₂ in both, and no such range is 0.05 eV wide. Within that stretch it comes nearest at 1.48 eV, where ε is −7.2 + 29i across c and 7.0 + 41i along c."]}, "run_times": {"this_property": ["r²SCAN single point with independent-particle optics (8 atoms, 576 k-points, 122 bands, k·p interpolation between the k-points, spin-polarised): 57 s on 16 vCPUs (AMD EPYC)."]}}